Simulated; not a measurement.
{"formula": "MgAl2S4", "space_group": "Pnma", "property": "point defect", "of": {"defect": "Eu on Mg's site"}, "method": {"name": "HSE06 supercell at one k-point, with the atoms held where r²SCAN left them after a search in PBEsol, and corrected for its size", "program": "VASP 6.6.1, with our DFT code for the band gap and the permittivities, and pydefect 0.10.1 for the correction", "known_error": "Levels of a 4f shell weren't checked against measurement, but in r²SCAN Eu's lay 1.1 and 2.9 eV nearer the valence band, in two crystals, than an empirical model of spectra puts them."}, "notes": ["Charges from +3 to −1 were calculated, in a supercell of 112 atoms whose images lie 13.9 Å apart. There, at one mean-value k-point, away from Γ, VASP relaxed 17 defect structures with PBEsol, and then, with r²SCAN, the best at each charge that the defect held. A relaxation stops, often at its first step in the second functional, once it is predicted to gain under 4 meV more in the first or 8 meV in the second, and that gain is counted. One that runs out of steps may have up to 50 meV left. The size correction (after Kumagai and Oba) uses a static permittivity of 9.3 to 10.1 by axis.", "Where Eu has a partly filled d or f shell, its levels are less sure, since its structures and spins come from semilocal functionals, and a hybrid too can misplace such a shell. Spin–orbit coupling is left out, though it is strong in the f shell of Eu.", "Each charge's spin was set by Hund's rule. Only the nearest neighbours are listed, so longer bonds may be left out.", "The remaining notes are on the crystal's structure and ground state.", "The gap in r²SCAN is typically 20 to 30% too narrow, by our tests."], "caution": "Some of these results are doubtful; see the notes after them.", "values": {"host_band_gap_eV": 4.06, "stable_charges": [1, 0], "transition_levels": [{"charges": "+1/0", "above_valence_band_eV": 1.39, "below_conduction_band_eV": 2.67}]}, "structure": {"cell": {"a": 12.549, "b": 7.234, "c": 5.925}, "sites": [["Mg", "4c", 0.2347, 0.25, 0.4979], ["Al", "4a", 0, 0, 0], ["Al", "4c", 0.4149, 0.25, 0.91], ["S", "4c", 0.0739, 0.25, 0.7711], ["S", "4c", 0.4158, 0.25, 0.2868], ["S", "8d", 0.158, 0.5048, 0.2396]], "relaxed_in": "r²SCAN", "starting_structure": "a measured one from the Crystallography Open Database"}, "ground_state": {"method": "r²SCAN", "program": "our DFT code", "energy_above_hull_meV_per_atom": 0, "magnetic_order": "none"}, "notes_on_the_results": {"notes": ["VASP then ran HSE06 on three of the defect's structures and on the perfect cell, with the atoms held. Those are the states that were stable in r²SCAN or might become so, with any other spin that lay lowest in PBEsol but that neither of the two could hold, and the hybrid hasn't tested any other charge. The valence-band top is the perfect cell's highest level, moved by r²SCAN's step from its k-point to the true top, and the gap of 4.1 eV is HSE06's by our DFT code.", "As the Fermi level rises through the gap, the defect's charge goes from +1 to 0. (+1/0) lies 1.39 eV above the valence-band top and 2.67 eV below the conduction-band bottom. No negative state was found to be stable in the gap.", "Counting from the valence-band top, the study from r²SCAN's energies, in the same gap, has (+1/0) at 1.58 eV.", "At a charge of +1, with six unpaired electrons and 98% of the atoms' spin on one Eu, it has 6 S at 2.72 to 2.80 Å, where Mg had 6 S at 2.58 to 2.65 Å. At a charge of 0, with seven unpaired electrons and 99% of the atoms' spin on one Eu, it has 6 S at 2.75 to 2.87 Å, where Mg had 6 S at 2.58 to 2.65 Å.", "In HSE06 some of the charge is in a band at a charge of −1, so that state is left out.", "HSE06 often makes so wide a gap too narrow, by a few tenths of an eV or, in the widest, by over 2 eV, so levels may lie further from one edge or both than is given, and one just inside the true gap may be missed.", "The remaining notes are on the crystal's structure and ground state.", "Only estimates put some other structures of this formula higher, so one may still be lower. They rest on stored DFT results in ABINIT's r²SCAN, shifted by a fit to the scale of our DFT code's r²SCAN. Only the shift depends on structures that a learned potential relaxed."]}, "run_times": {"this_property": ["Our DFT code, r²SCAN single point (28 atoms, 16 k-points): 13 s on 4 vCPUs (AMD EPYC).", "Our DFT code, HSE06 single point with band energies (28 atoms, 18 k-points, bands at 4 k-points): 3.2 min on 16 vCPUs (AMD EPYC).", "Our DFT code, r²SCAN single point with band energies (28 atoms, 40 k-points, bands at 4 k-points): 18 s on 4 vCPUs (AMD EPYC).", "Our DFT code, r²SCAN DFPT Γ-point phonons, permittivity and Born charges with their ground state (28 atoms, 16 k-points, further k-points of its own for the field's response): 67 s on 16 vCPUs (AMD EPYC).", "pydefect, finite-size charge corrections, 20 runs: 2 to 4 s each on 4 vCPUs, summing to 48 s.", "Its runs, timed or not, include those on the perfect crystal, and the semilocal search for the defect's structures."]}}